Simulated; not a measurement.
{"formula": "In5Se", "space_group": "P4/mmm", "property": "Bader charges", "method": {"name": "r²SCAN, with Bader's analysis of the density", "program": "our DFT code", "known_error": "In our tests on over 100 crystals, our DFT code's and VASP's mean charges of an element differed by 0.01 e in the median, and by about 0.3 e at most, in perchlorates, where our DFT code's match a calculation with all the electrons."}, "notes": ["Sites are numbered by element in the order of the structure's list, and are given only where an element's atoms differ by 0.05 e or more.", "A Bader charge is not an oxidation state: in a salt it's usually smaller, and in an alloy it also counts how the atoms share the space.", "Our own script averages the atoms' charges, and gives any maximum of the density on a bond between two like atoms of a non-metal or metalloid to those atoms.", "Electrons between the atoms, as in an electride, count as an atom's unless the density has a maximum there."], "values": {"mean_charges_e": {"In": 0.19, "Se": -0.95}, "charges_of_unlike_sites_e": {"In1": -0.06, "In2": 0.47, "In3": 0.04}, "mean_basin_volumes_Å3": {"In": 26.2, "Se": 26.3}}, "structure": {"cell": {"a": 3.553, "c": 12.467}, "sites": [["In", "1a", 0, 0, 0], ["In", "2g", 0, 0, 0.3594], ["In", "2h", 0.5, 0.5, 0.1706], ["Se", "1d", 0.5, 0.5, 0.5]], "relaxed_in": "r²SCAN", "starting_structure": "a calculated one from the Alexandria database"}, "ground_state": {"method": "r²SCAN", "program": "our DFT code", "energy_above_hull_meV_per_atom": 129, "magnetic_order": "none"}, "run_times": {"this_property": ["Our DFT code, r²SCAN single point with Bader charges (6 atoms, 588 k-points): 14 s on 4 vCPUs (AMD EPYC)."]}}